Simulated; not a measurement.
{"formula": "Cu2MgO4", "space_group": "Imma", "property": "Bader charges", "method": {"name": "r²SCAN, with Bader's analysis of the density", "program": "our DFT code", "known_error": "In our tests on over 100 crystals, our DFT code's and VASP's mean charges of an element differed by 0.01 e in the median, and by about 0.3 e at most, in perchlorates, where our DFT code's match a calculation with all the electrons."}, "notes": ["Sites are numbered by element in the order of the structure's list, and are given only where an element's atoms differ by 0.05 e or more.", "A Bader charge is not an oxidation state: in a salt it's usually smaller, and in an alloy it also counts how the atoms share the space.", "Our own script averages the atoms' charges, and gives any maximum of the density on a bond between two like atoms of a non-metal or metalloid to those atoms.", "Electrons between the atoms, as in an electride, count as an atom's unless the density has a maximum there.", "The remaining notes are on the crystal's structure and ground state.", "Without a U, r²SCAN can turn an insulating oxide or halide with moments into a metal.", "r²SCAN can give a metal moments that are too large, or that the real one lacks, and can choose the wrong order."], "caution": "The crystal's structure or ground state is in some doubt; see the notes after the results.", "structure": {"cell": {"a": 6.192, "b": 5.976, "c": 7.46}, "sites": [["Cu", "4c", 0.25, 0.25, 0.25], ["Cu", "4e", 0, 0.25, 0.5931], ["Mg", "4a", 0, 0, 0], ["O", "8h", 0, 0.0319, 0.2742], ["O", "8i", 0.2178, 0.25, 0.0006]], "relaxed_in": "r²SCAN", "starting_structure": "a calculated one from the Materials Project"}, "values": {"mean_charges_e": {"Cu": 1.34, "Mg": 1.75, "O": -1.11}, "charges_of_unlike_sites_e": {"Cu1": 1.37, "Cu2": 1.31, "O1": -1.03, "O2": -1.18}, "mean_basin_volumes_Å3": {"Cu": 8.6, "Mg": 4.3, "O": 11.9}}, "ground_state": {"method": "r²SCAN", "program": "our DFT code", "energy_above_hull_meV_per_atom": 129, "magnetic_order": "antiferromagnetic"}, "notes_on_the_results": {"notes": ["The remaining notes are on the crystal's structure and ground state.", "Another structure of this formula, one from the Materials Project in space group I4_1/a, lies 117 meV per atom below the crystal."]}, "run_times": {"this_property": ["Our DFT code, r²SCAN single point with Bader charges (28 atoms, 360 k-points, spin-polarised): 54 s on 16 vCPUs (AMD EPYC)."]}}